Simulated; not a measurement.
{"formula": "Ti2Ni2GeSb", "space_group": "I-42d", "property": "lattice thermal conductivity", "of": {"temperature_K": 600}, "method": {"name": "the phonons' Boltzmann equation with three-phonon, four-phonon and isotope scattering but none by electrons, and wave-like tunnelling between branches, on forces from r²SCAN", "program": "The DFT code, phono3py 4.13 and FourPhonon 1.3, with our own scripts for the force constants", "known_error": "In our test on six metals, against the lattice's part in published calculations that have the electrons' scattering, three came within 15% and three were about 2 to 4 times too high, and four carbides and nitrides that we checked for their high values were 4 to 9 times too high."}, "notes": ["The crystal is taken as perfectly ordered, and any mixing of its elements on one kind of site, as in a solid solution, would usually lower the conductivity, and greatly if their masses differ widely.", "The conductivity is a mean over directions, for the perfect lattice as it is at 0 K, whether or not that survives to this temperature.", "The force constants were fitted to the forces in 118 randomly displaced supercells, without the long-range forces of Born charges, which need a gap.", "In r²SCAN the crystal has no gap, or one of under 0.1 eV. Heat that electrons carry, which is most of a good metal's, is left out, and so is their scattering of phonons. In our test, InAs, InSb and black phosphorus, whose calculated gaps are under 0.1 eV, came within 13% of their measured conductivities. Cu, TiC and θ-TaN came within 15% of the lattice's part in published calculations that have that scattering, but W was 4 times as high. Al was about 2 to 3.5 times as high as published even without it. TiN, HfN, TaC and NbC, which were checked for their high values, were 4 to 9 times as high as published lattice parts.", "The strongest bonds set the cubic forces' share, which says little of a loosely held atom.", "The carriers' medians are weighted by the heat that each mode carries, and that of the free path needn't be the product of the other two. These medians follow whichever modes still carry the heat, so more scattering can raise them.", "Branches are counted from the lowest at each wavevector.", "The phonons' mesh has 810 wavevectors, and a listed mode's share of the heat is that of all its equivalent wavevectors together. The modes nearest Γ also stand for the longer waves that the mesh misses, so their shares, and those of the lowest frequencies, depend on the mesh.", "Tunnelling between branches is in the conductivity, and is left out of the shares of the heat and of the medians.", "The heat capacity and the diffusivity too are the vibrations' alone.", "The supercells' electrons are smeared by 0.2 eV, which weakens any anomaly that comes from the Fermi surface.", "Wavevectors q are in the reciprocal axes of the conventional cell.", "The values leave out spin–orbit coupling."], "values": {"conductivity_W_per_m_K": 4.8, "conductivity_by_axis_W_per_m_K": {"a": 4.8, "b": 4.8, "c": 4.7}, "isotopically_pure_conductivity_W_per_m_K": 4.8, "conductivity_in_100_nm_grains_W_per_m_K": 3.5, "conductivity_by_axis_within_one_100_nm_grain_W_per_m_K": {"a": 3.6, "b": 3.6, "c": 3.4}, "frequency_below_which_heat_is_carried_in_100_nm_grains_cm-1": {"50%": 84, "90%": 186}, "percent_of_heat_by_the_lowest_three_branches_in_100_nm_grains": 71, "lattice_thermal_diffusivity_mm2_per_s": 1.9, "isochoric_heat_capacity_MJ_per_m3_K": 2.54, "heat_carriers": {"median_free_path_nm": 26, "median_speed_km_per_s": 3.1, "median_lifetime_ps": 6.6, "percent_of_heat_capacity_that_carries_half_the_heat": 0.93}, "frequency_below_which_heat_is_carried_cm-1": {"50%": 74, "90%": 161}, "percent_of_heat_by_frequency_cm-1": {"0 to 25": 6, "25 to 50": 20, "50 to 75": 24, "75 to 100": 21, "100 to 125": 12, "125 to 150": 5, "150 to 175": 3, "175 to 200": 3, "200 to 225": 3, "over 225": 3}, "percent_of_heat_by_branch": {"1": 22, "2": 24, "3": 32, "4": 3, "5": 1, "6": 1, "7 to 36": 16}, "modes_that_carry_the_most_heat": [{"branch": 3, "at": "q = (1/9, 0, 1/5)", "equivalent_wavevectors": 8, "frequency_cm-1": 51, "speed_km_per_s": 5.8, "lifetime_ps": 17, "percent_of_heat": 4.3}, {"branch": 3, "at": "q = (1/9, 0, 0)", "equivalent_wavevectors": 4, "frequency_cm-1": 38, "speed_km_per_s": 5.8, "lifetime_ps": 24, "percent_of_heat": 3.8}, {"branch": 3, "at": "q = (1/9, 1/9, 1/5)", "equivalent_wavevectors": 8, "frequency_cm-1": 64, "speed_km_per_s": 5.7, "lifetime_ps": 13, "percent_of_heat": 2.9}, {"branch": 3, "at": "q = (0, 0, 1/5)", "equivalent_wavevectors": 2, "frequency_cm-1": 34, "speed_km_per_s": 5.8, "lifetime_ps": 40, "percent_of_heat": 2.7}, {"branch": 1, "at": "q = (1/9, 0, 1/5)", "equivalent_wavevectors": 8, "frequency_cm-1": 28, "speed_km_per_s": 3.2, "lifetime_ps": 30, "percent_of_heat": 2.3}, {"branch": 3, "at": "q = (2/9, 1/9, 1/5)", "equivalent_wavevectors": 16, "frequency_cm-1": 89, "speed_km_per_s": 5.2, "lifetime_ps": 7.0, "percent_of_heat": 2.2}, {"branch": 1, "at": "q = (1/9, 0, 0)", "equivalent_wavevectors": 4, "frequency_cm-1": 22, "speed_km_per_s": 3.3, "lifetime_ps": 41, "percent_of_heat": 2.1}, {"branch": 2, "at": "q = (1/9, 0, 0)", "equivalent_wavevectors": 4, "frequency_cm-1": 22, "speed_km_per_s": 3.4, "lifetime_ps": 39, "percent_of_heat": 2.0}], "heat_capacity_weighted_anharmonic_linewidth_percent_of_frequency": 1.3, "cubic_forces_at_classical_thermal_displacements_percent_of_harmonic": 22, "four_phonon_percent_of_heat_carrying_phonons_scattering": 6, "tunnelling_percent_of_conductivity": 6}, "structure": {"cell": {"a": 5.778, "c": 11.509}, "sites": [["Ti", "8c", 0, 0, 0.2444], ["Ni", "8d", 0.2396, 0.25, 0.125], ["Ge", "4a", 0, 0, 0], ["Sb", "4b", 0, 0, 0.5]], "relaxed_in": "r²SCAN", "starting_structure": "a guess, made by putting other elements into another crystal's structure, and relaxing or resizing it with learned potentials"}, "ground_state": {"method": "r²SCAN", "program": "dft", "energy_above_hull_meV_per_atom": 39, "magnetic_order": "none"}, "notes_on_the_results": {"notes": ["The conductivity would be 8% higher without four-phonon scattering, and unchanged in the relaxation-time approximation.", "Our own correction for the longest sound waves, which phono3py's mesh samples poorly, gives 11% of the conductivity.", "The grains' walls are taken to scatter every phonon. The conductivity in grains includes 0.30 W/(m K) of tunnelling, which was calculated again with the walls' scattering added to the modes' widths. The values by axis within one grain include tunnelling.", "Tunnelling isn't calculated again for the mean values without four-phonon scattering and with one isotope of each element, but is held at 0.30 W/(m K).", "By the fitted force constants, the lowest optical mode at Γ is 115 cm⁻¹, moving the atoms mostly along c, with 65% of its kinetic energy on Sb, 22% on Ti and 11% on Ni; and the lowest mode of the waves that double the cell, at the zone-boundary point q = (0, 0, 1), is 86 cm⁻¹, moving the atoms mostly perpendicular to c, with 47% of its kinetic energy on Sb, 25% on Ni, 17% on Ti and 10% on Ge. A mode can be low because its atoms are heavy, so these shares needn't show which atom is held most loosely.", "A separate calculation of its harmonic spectrum, by frozen waves, found no imaginary mode at its own wavevectors."]}, "run_times": {"this_property": ["Drawing of randomly displaced supercells: 2 s on 4 vCPUs (Intel Xeon).", "r²SCAN single point, 122 runs: from 14 s (36 atoms, 32 k-points) to 86 s (60 atoms, 60 k-points) on 16 vCPUs (AMD EPYC), summing to 90 min.", "phono3py and FourPhonon, phonon Boltzmann transport with three-phonon scattering and randomly sampled four-phonon processes, after a fit of force constants to given forces (12 atoms, 810 three-phonon q-points): 3.5 min on 16 vCPUs (AMD EPYC).", "Together these used 25 vCPU-hours."]}}